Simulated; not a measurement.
{"material": "LaGaO₃/LaAl₀.₅Ga₀.₅O₃ on SrTiO₃(001)", "family": "junctions of perovskite oxides", "design": {"substrate": "SrTiO3", "face": "001", "first": "LaGaO3", "second": "LaAl0.5Ga0.5O3"}, "junction": "LaGaO₃/LaAl₀.₅Ga₀.₅O₃ on SrTiO₃(001)", "structure": "perovskite", "substrate": "SrTiO₃", "face": "(001)", "method": {"program": "dft", "version": "0.2.0 for most permittivities and relaxations of superlattices", "settings": "PAW at 520 eV. Each layer is relaxed in r²SCAN as a strained bulk crystal. Its band edges are those of a dielectric-dependent hybrid, which is PBE0 with its share of exact exchange set once to the inverse of the layer's electronic permittivity in r²SCAN. r²SCAN adds the shifts from a finer k-mesh and from spin–orbit coupling. The potentials at the atoms of an r²SCAN superlattice line up the two layers, whose middles are held while the interfaces relax, and the barriers are the mean of its two interfaces'."}, "check_against_measurements": {"summary": "The barrier for holes was compared with five measured junctions (Schafranek et al., 2011; Treske et al., 2015; Baniecki et al., 2017; Kim et al., 2019; Hoffmann et al., 2026), which are too few for a verdict. Two of the five are photoemission values that their authors think 0.3 and 0.4 eV too small, and two more junctions were left out since laboratories disagree. Its mean error was 0.58 eV in a value, more than the measured values' mean size of 0.34 eV, and 0.43 eV in a change between two junctions, which beats predicting no change (0.73 eV) only through one of the five. Two barriers calculated as 1.1 eV were measured as 0.16 and 0.30 eV, and one calculated as −0.54 eV as 0.15 eV. HSE06, which hadn't been chosen beforehand, did better on the same five, with 0.37 eV in a value and 0.16 eV in a change. The barrier for electrons did worse than predicting no change, with a mean error of 1.2 eV on six junctions, whose values were derived from valence offsets and gaps, or from tunnelling fits that their authors call underestimates (Kim et al., 2017 and 2019; Cho et al., 2021). Alloys and the gaps are unchecked.", "properties": {"barrier for holes": {"bar": "missed, with too few cases, an error in a change of 0.43 eV, against a bar of 0.35 and 0.73 for predicting no change, and an error in a value of 0.58 eV, against a bar of 0.17", "least_change_taken_as_resolved": "0.75 eV"}}, "failed": {"barrier for electrons": "an error in a change of 0.83 eV, against a bar of 0.13 and 0.27 for predicting no change"}}, "warnings": "An alloy is one small ordered cell, the interfaces are undoped, and the atoms don't vibrate. Whether a layer could be grown, or would relax its strain, separate or take another structure, is untested. Each bulk layer keeps a centre of inversion, so a ferroelectric is calculated unpolarised. The superlattice's free planes can polarise. In five junctions with a titanate, barring their moves in the plane changed the r²SCAN line-up by up to 0.05 eV. Relaxed in the DFT code's r²SCAN, eleven alloys' lattice constants lay from 0.1% below to 0.8% above the interpolated ones, so an alloy's strains can be out by that much. Two B cations in equal amounts are in rock-salt order, whose gap may be far from a random alloy's. The layers share an AO plane at one interface and a BO₂ plane at the other, and the barriers are the mean of the two. Those planes leave no charge even where the cations' valences differ, so any electron gas is left out.", "definitions": "The barrier for electrons is the second layer's conduction edge less the first's, and that for holes is the first's valence edge less the second's. Of the four methods, the last is the result, and the only one that the check against measurements speaks of. The substrate only sets the lattice in the plane. Strain is positive under tension, against a lattice that in an alloy is interpolated linearly between calculated ones.", "barriers_from_the_first_layer_into_the_second_eV": {"r²SCAN": {"electrons": -0.028, "holes": -0.132}, "HSE06": {"electrons": -0.139, "holes": -0.128}, "dielectric-dependent hybrid": {"electrons": -0.062, "holes": -0.085}, "that hybrid with spin–orbit coupling": {"electrons": -0.061, "holes": -0.085}}, "calculated_alignment": "between straddling and staggered, as one barrier is under 0.1 eV", "layers": [{"material": "LaGaO₃", "is_an_ordered_model_of_an_alloy": false, "strains_along_the_cell_vectors_in_the_plane_percent": [0.27, 0.27], "principal_strains_in_the_plane_percent": [0.27, 0.27], "strain_along_the_growth_percent": -0.28, "mean_bonds_A": {"Ga–O": 1.982}, "mean_B_O_B_angles_degrees": {"in the plane": 160.0, "across the plane": 157.4}, "electronic_permittivity_r2scan": 4.63, "share_of_exact_exchange": 0.216, "orbitals_of_the_edges_r2scan": {"valence": {"O 2p": 0.932, "La 5p": 0.015, "La 5d": 0.04, "La 4f": 0.008}, "conduction": {"O 2s": 0.251, "O 2p": 0.09, "Ga 4s": 0.512, "La 5s": 0.013, "La 6s": 0.073, "La 5d": 0.052, "La 4f": 0.009}}, "gap_eV": {"r²SCAN": 4.358, "HSE06": 5.389, "dielectric-dependent hybrid": 5.776, "that hybrid with spin–orbit coupling": 5.777}, "structure_before_relaxing_A": {"symbols": ["O", "O", "O", "O", "O", "O", "O", "O", "O", "O", "O", "O", "Ga", "Ga", "Ga", "Ga", "La", "La", "La", "La"], "cell": [[5.524, 0.0, 0.0], [0.0, 5.524, 0.0], [0.0, 0.0, 7.777301]], "positions": [[1.2429, 1.5191, -0.194455], [4.0049, 1.2429, 0.194455], [1.5191, 4.2811, -0.194455], [4.2811, 4.0049, 0.194455], [0.276168, 0.0, 1.944325], [2.485832, 2.762, 1.944325], [1.2429, 1.5191, 4.083106], [4.0049, 1.2429, 3.694196], [1.5191, 4.2811, 4.083106], [4.2811, 4.0049, 3.694196], [-0.276168, 0.0, 5.832976], [3.038168, 2.762, 5.832976], [0.0, 0.0, 0.0], [2.762, 2.762, 0.0], [0.0, 0.0, 3.888651], [2.762, 2.762, 3.888651], [2.762, 0.0, 1.944325], [0.0, 2.762, 1.944325], [2.762, 0.0, 5.832976], [0.0, 2.762, 5.832976]]}, "structure_after_relaxing_A": {"symbols": ["O", "O", "O", "O", "O", "O", "O", "O", "O", "O", "O", "O", "Ga", "Ga", "Ga", "Ga", "La", "La", "La", "La"], "cell": [[5.524, 0.0, 0.0], [0.0, 5.524, 0.0], [0.0, 0.0, 7.768151]], "positions": [[1.249102, 1.516124, 7.479342], [4.011102, 1.245876, 0.288809], [1.512898, 4.278124, 7.479342], [4.274898, 4.007876, 0.288809], [0.384251, 0.051706, 1.942038], [2.377749, 2.813706, 1.942038], [1.249102, 1.516124, 4.172884], [4.011102, 1.245876, 3.595267], [1.512898, 4.278124, 4.172884], [4.274898, 4.007876, 3.595267], [5.139749, -0.051706, 5.826113], [3.146251, 2.710294, 5.826113], [0.0, -0.0, 0.0], [2.762, 2.762, 0.0], [0.0, -0.0, 3.884075], [2.762, 2.762, 3.884075], [2.792411, -0.119571, 1.942038], [-0.030411, 2.642429, 1.942038], [2.731589, 0.119571, 5.826113], [0.030411, 2.881571, 5.826113]]}}, {"material": "LaAl₀.₅Ga₀.₅O₃", "is_an_ordered_model_of_an_alloy": true, "strains_along_the_cell_vectors_in_the_plane_percent": [1.62, 1.62], "principal_strains_in_the_plane_percent": [1.62, 1.62], "strain_along_the_growth_percent": -1.57, "mean_bonds_A": {"Al–O": 1.918, "Ga–O": 1.987}, "mean_B_O_B_angles_degrees": {"in the plane": 165.9, "across the plane": 159.7}, "electronic_permittivity_r2scan": 4.49, "share_of_exact_exchange": 0.223, "orbitals_of_the_edges_r2scan": {"valence": {"O 2p": 0.94, "La 5p": 0.011, "La 5d": 0.039, "La 4f": 0.007}, "conduction": {"O 2s": 0.051, "O 2p": 0.035, "Al 3s": 0.005, "Ga 4s": 0.01, "La 5d": 0.846, "La 4f": 0.052}}, "gap_eV": {"r²SCAN": 4.197, "HSE06": 5.123, "dielectric-dependent hybrid": 5.629, "that hybrid with spin–orbit coupling": 5.631}, "structure_before_relaxing_A": {"symbols": ["O", "O", "O", "O", "O", "O", "O", "O", "O", "O", "O", "O", "Al", "Ga", "Ga", "Al", "La", "La", "La", "La"], "cell": [[5.524, 0.0, 0.0], [0.0, 5.524, 0.0], [0.0, 0.0, 7.61329]], "positions": [[1.2429, 1.5191, -0.190349], [4.0049, 1.2429, 0.190349], [1.5191, 4.2811, -0.190349], [4.2811, 4.0049, 0.190349], [0.276176, 0.0, 1.903322], [2.485824, 2.762, 1.903322], [1.2429, 1.5191, 3.996993], [4.0049, 1.2429, 3.616296], [1.5191, 4.2811, 3.996993], [4.2811, 4.0049, 3.616296], [-0.276176, 0.0, 5.709967], [3.038176, 2.762, 5.709967], [0.0, 0.0, 0.0], [2.762, 2.762, 0.0], [0.0, 0.0, 3.806645], [2.762, 2.762, 3.806645], [2.762, 0.0, 1.903322], [0.0, 2.762, 1.903322], [2.762, 0.0, 5.709967], [0.0, 2.762, 5.709967]]}, "structure_after_relaxing_A": {"symbols": ["O", "O", "O", "O", "O", "O", "O", "O", "O", "O", "O", "O", "Al", "Ga", "Ga", "Al", "La", "La", "La", "La"], "cell": [[5.524, 0.0, 0.0], [0.0, 5.524, 0.0], [0.006095, 0.0, 7.565985]], "positions": [[1.358656, 1.357081, 7.324266], [4.169997, 1.355478, 0.241702], [1.360097, 4.168522, 7.324282], [4.171439, 4.166919, 0.241718], [0.339908, 0.000295, 1.859925], [2.425139, 2.762295, 1.923067], [1.411045, 1.406522, 4.024695], [4.117609, 1.404919, 3.541274], [1.412486, 4.119081, 4.02471], [4.11905, 4.117478, 3.54129], [5.190186, -0.000295, 5.70606], [3.104956, 2.761705, 5.642917], [0.0, -0.0, 0.0], [2.762, 2.762, 0.0], [0.003047, -0.0, 3.782992], [2.765047, 2.762, 3.782992], [2.777751, -0.000713, 1.892149], [-0.012704, 2.761287, 1.890843], [2.752344, 0.000713, 5.673835], [0.018798, 2.762713, 5.675142]]}}], "superlattice": {"thicknesses_A": {"LaAl₀.₅Ga₀.₅O₃": 20.8, "LaGaO₃": 25.2}, "atoms_held": [1, 3, 6, 8, 11, 14, 17, 20, 23, 26, 29, 31, 34, 36, 39, 42, 45, 48, 51, 53, 56, 59, 63, 66, 70, 73, 76, 79, 82, 85, 89, 92, 95, 98, 102, 105, 108, 111, 115, 118], "structure_before_relaxing_A": {"symbols": ["O", "O", "O", "O", "O", "O", "O", "O", "O", "O", "O", "O", "O", "O", "O", "O", "O", "O", "O", "O", "O", "O", "O", "O", "O", "O", "O", "O", "O", "O", "O", "O", "O", "Al", "Al", "Al", "Ga", "Ga", "Ga", "Ga", "Ga", "Al", "Al", "Al", "La", "La", "La", "La", "La", "La", "La", "La", "La", "La", "La", "O", "O", "O", "O", "O", "O", "O", "O", "O", "O", "O", "O", "O", "O", "O", "O", "O", "O", "O", "O", "O", "O", "O", "O", "O", "O", "O", "O", "O", "O", "O", "O", "O", "O", "O", "O", "O", "O", "O", "Ga", "Ga", "Ga", "Ga", "Ga", "Ga", "Ga", "Ga", "Ga", "Ga", "Ga", "Ga", "Ga", "La", "La", "La", "La", "La", "La", "La", "La", "La", "La", "La", "La", "La"], "cell": [[5.524, 0.0, 0.0], [0.0, 5.524, 0.0], [0.016761, 0.0, 46.05295]], "positions": [[1.369322, 1.357081, 45.811231], [1.358656, 1.357081, 7.324266], [1.364751, 1.357081, 14.890251], [4.176092, 1.355478, 7.807687], [4.182187, 1.355478, 15.373672], [1.370763, 4.168522, 45.811247], [1.360097, 4.168522, 7.324282], [1.366192, 4.168522, 14.890267], [4.177534, 4.166919, 7.807703], [4.183629, 4.166919, 15.373688], [0.339908, 0.000295, 1.859925], [0.346003, 0.000295, 9.42591], [0.352098, 0.000295, 16.991895], [2.425139, 2.762295, 1.923067], [2.431234, 2.762295, 9.489052], [2.437329, 2.762295, 17.055037], [1.411045, 1.406522, 4.024695], [1.41714, 1.406522, 11.59068], [1.423235, 1.406522, 19.156665], [4.117609, 1.404919, 3.541274], [4.123704, 1.404919, 11.107259], [4.129799, 1.404919, 18.673244], [1.412486, 4.119081, 4.02471], [1.418581, 4.119081, 11.590695], [1.424676, 4.119081, 19.15668], [4.11905, 4.117478, 3.54129], [4.125145, 4.117478, 11.107275], [4.13124, 4.117478, 18.67326], [5.190186, 5.523705, 5.70606], [5.196281, 5.523705, 13.272045], [3.104956, 2.761705, 5.642917], [3.111051, 2.761705, 13.208902], [3.117146, 2.761705, 20.774887], [0.0, 0.0, 0.0], [0.006095, 0.0, 7.565985], [0.01219, 0.0, 15.13197], [2.768095, 2.762, 7.565985], [2.77419, 2.762, 15.13197], [0.003047, 0.0, 3.782992], [0.009142, 0.0, 11.348977], [0.015237, 0.0, 18.914962], [2.765047, 2.762, 3.782992], [2.771142, 2.762, 11.348977], [2.777237, 2.762, 18.914962], [2.777751, 5.523287, 1.892149], [2.783846, 5.523287, 9.458134], [2.789941, 5.523287, 17.024119], [5.511296, 2.761287, 1.890843], [5.517391, 2.761287, 9.456828], [5.523486, 2.761287, 17.022813], [2.752344, 0.000713, 5.673835], [2.758439, 0.000713, 13.23982], [0.018798, 2.762713, 5.675142], [0.024893, 2.762713, 13.241127], [0.030988, 2.762713, 20.807112], [1.265863, 1.516124, 22.459688], [1.265863, 1.516124, 30.227839], [1.265863, 1.516124, 37.99599], [4.027863, 1.245876, 23.037306], [4.027863, 1.245876, 30.805457], [4.027863, 1.245876, 38.573608], [4.011102, 1.245876, 0.288809], [1.529659, 4.278124, 22.459688], [1.529659, 4.278124, 30.227839], [1.529659, 4.278124, 37.99599], [4.291659, 4.007876, 23.037306], [4.291659, 4.007876, 30.805457], [4.291659, 4.007876, 38.573608], [4.274898, 4.007876, 0.288809], [0.401012, 0.051706, 24.690535], [0.401012, 0.051706, 32.458686], [0.401012, 0.051706, 40.226837], [2.39451, 2.813706, 24.690535], [2.39451, 2.813706, 32.458686], [2.39451, 2.813706, 40.226837], [1.265863, 1.516124, 26.921381], [1.265863, 1.516124, 34.689532], [1.265863, 1.516124, 42.457683], [4.027863, 1.245876, 26.343764], [4.027863, 1.245876, 34.111915], [4.027863, 1.245876, 41.880066], [1.529659, 4.278124, 26.921381], [1.529659, 4.278124, 34.689532], [1.529659, 4.278124, 42.457683], [4.291659, 4.007876, 26.343764], [4.291659, 4.007876, 34.111915], [4.291659, 4.007876, 41.880066], [5.15651, 5.472294, 20.806459], [5.15651, 5.472294, 28.57461], [5.15651, 5.472294, 36.342761], [5.15651, 5.472294, 44.110912], [3.163012, 2.710294, 28.57461], [3.163012, 2.710294, 36.342761], [3.163012, 2.710294, 44.110912], [0.016761, -0.0, 22.748497], [0.016761, -0.0, 30.516648], [0.016761, -0.0, 38.284799], [2.778761, 2.762, 22.748497], [2.778761, 2.762, 30.516648], [2.778761, 2.762, 38.284799], [2.762, 2.762, 0.0], [0.016761, -0.0, 26.632572], [0.016761, -0.0, 34.400723], [0.016761, -0.0, 42.168874], [2.778761, 2.762, 26.632572], [2.778761, 2.762, 34.400723], [2.778761, 2.762, 42.168874], [2.809172, 5.404429, 24.690535], [2.809172, 5.404429, 32.458686], [2.809172, 5.404429, 40.226837], [5.51035, 2.642429, 24.690535], [5.51035, 2.642429, 32.458686], [5.51035, 2.642429, 40.226837], [2.74835, 0.119571, 20.806459], [2.74835, 0.119571, 28.57461], [2.74835, 0.119571, 36.342761], [2.74835, 0.119571, 44.110912], [0.047172, 2.881571, 28.57461], [0.047172, 2.881571, 36.342761], [0.047172, 2.881571, 44.110912]]}, "structure_after_relaxing_A": {"symbols": ["O", "O", "O", "O", "O", "O", "O", "O", "O", "O", "O", "O", "O", "O", "O", "O", "O", "O", "O", "O", "O", "O", "O", "O", "O", "O", "O", "O", "O", "O", "O", "O", "O", "Al", "Al", "Al", "Ga", "Ga", "Ga", "Ga", "Ga", "Al", "Al", "Al", "La", "La", "La", "La", "La", "La", "La", "La", "La", "La", "La", "O", "O", "O", "O", "O", "O", "O", "O", "O", "O", "O", "O", "O", "O", "O", "O", "O", "O", "O", "O", "O", "O", "O", "O", "O", "O", "O", "O", "O", "O", "O", "O", "O", "O", "O", "O", "O", "O", "O", "Ga", "Ga", "Ga", "Ga", "Ga", "Ga", "Ga", "Ga", "Ga", "Ga", "Ga", "Ga", "Ga", "La", "La", "La", "La", "La", "La", "La", "La", "La", "La", "La", "La", "La"], "cell": [[5.524, 0.0, 0.0], [0.0, 5.524, 0.0], [0.016761, 0.0, 46.05295]], "positions": [[1.343363, 1.394289, 45.777757], [1.358656, 1.357081, 7.324266], [1.36858, 1.356009, 14.889108], [4.176092, 1.355478, 7.807687], [4.186517, 1.363917, 15.374415], [1.394283, 4.205126, 45.778576], [1.360097, 4.168522, 7.324282], [1.362411, 4.167509, 14.88928], [4.177534, 4.166919, 7.807703], [4.179525, 4.175368, 15.374769], [0.343794, 0.00801, 1.839937], [0.346003, 0.000295, 9.42591], [0.355774, 0.005865, 16.991362], [2.421827, 2.766656, 1.907047], [2.431234, 2.762295, 9.489052], [2.432951, 2.770469, 17.057531], [1.433037, 1.389576, 4.015882], [1.41714, 1.406522, 11.59068], [1.411604, 1.428494, 19.165325], [4.139359, 1.432899, 3.528395], [4.123704, 1.404919, 11.107259], [4.124854, 1.408826, 18.667015], [1.391079, 4.102037, 4.016129], [1.418581, 4.119081, 11.590695], [1.438407, 4.140942, 19.166291], [4.098018, 4.145353, 3.528144], [4.125145, 4.117478, 11.107275], [4.136826, 4.118862, 18.666269], [5.190145, 5.529987, 5.699867], [5.196281, 5.523705, 13.272045], [3.105782, 2.769681, 5.637011], [3.111051, 2.761705, 13.208902], [3.1319, 2.73727, 20.791291], [-0.003605, 0.021639, -0.028399], [0.006095, 0.0, 7.565985], [0.012997, 0.00347, 15.131243], [2.768095, 2.762, 7.565985], [2.773374, 2.765101, 15.133166], [0.005366, 0.005324, 3.770755], [0.009142, 0.0, 11.348977], [0.014479, 0.015986, 18.907302], [2.765179, 2.767614, 3.772557], [2.771142, 2.762, 11.348977], [2.780542, 2.776785, 18.921522], [2.781315, 5.539332, 1.876307], [2.783846, 5.523287, 9.458134], [2.792144, 5.526813, 17.024543], [5.50984, 2.774805, 1.874673], [5.517391, 2.761287, 9.456828], [5.522867, 2.76684, 17.022655], [2.752153, -0.005902, 5.668788], [2.758439, 0.000713, 13.23982], [0.020077, 2.75642, 5.670206], [0.024893, 2.762713, 13.241127], [0.034123, 2.826575, 20.813457], [1.262328, 1.510437, 22.472507], [1.265863, 1.516124, 30.227839], [1.25976, 1.519756, 38.00214], [4.0191, 1.22838, 23.021646], [4.027863, 1.245876, 30.805457], [4.020344, 1.235676, 38.58017], [4.153435, 1.348933, 0.228175], [1.533444, 4.27111, 22.475219], [1.529659, 4.278124, 30.227839], [1.535369, 4.281576, 38.001779], [4.299627, 3.987816, 23.024346], [4.291659, 4.007876, 30.805457], [4.29783, 3.997248, 38.580138], [4.18685, 4.164003, 0.229306], [0.395521, 0.044729, 24.693284], [0.401012, 0.051706, 32.458686], [0.394897, 0.049154, 40.23888], [2.400135, 2.80633, 24.69075], [2.39451, 2.813706, 32.458686], [2.399303, 2.810316, 40.236797], [1.260006, 1.516572, 26.920279], [1.265863, 1.516124, 34.689532], [1.254, 1.519601, 42.46287], [4.021806, 1.232857, 26.34439], [4.027863, 1.245876, 34.111915], [4.012735, 1.223893, 41.91065], [1.53514, 4.27879, 26.919463], [1.529659, 4.278124, 34.689532], [1.536809, 4.282283, 42.465147], [4.298137, 3.995459, 26.344127], [4.291659, 4.007876, 34.111915], [4.304411, 3.989331, 41.910328], [5.177894, 5.493312, 20.825158], [5.156665, 5.468435, 28.575017], [5.15651, 5.472294, 36.342761], [5.184156, 5.494722, 44.150976], [3.162577, 2.706596, 28.574185], [3.163012, 2.710294, 36.342761], [3.140923, 2.728404, 44.115938], [0.021832, -0.015383, 22.755492], [0.016761, 0.0, 30.516648], [0.015797, -0.003335, 38.292113], [2.776924, 2.746653, 22.738691], [2.778761, 2.762, 30.516648], [2.779203, 2.758975, 38.28976], [2.76305, 2.785457, -0.014372], [0.015615, -0.005474, 26.634173], [0.016761, 0.0, 34.400723], [0.017963, -0.008099, 42.19705], [2.779601, 2.755953, 26.631534], [2.778761, 2.762, 34.400723], [2.77307, 2.753494, 42.180592], [2.808491, 5.391602, 24.688825], [2.809172, 5.404429, 32.458686], [2.806763, 5.395808, 40.239497], [5.513259, 2.631366, 24.689604], [5.51035, 2.642429, 32.458686], [5.50954, 2.632352, 40.240592], [2.758302, 0.063277, 20.812596], [2.748141, 0.119107, 28.57469], [2.74835, 0.119571, 36.342761], [2.760324, 0.082137, 44.128258], [0.047191, 2.881079, 28.574827], [0.047172, 2.881571, 36.342761], [0.03928, 2.842915, 44.128673]]}}, "run_times": ["r²SCAN relaxation of a strained layer in the DFT code, 4 runs (20 atoms): 50 to 114 s each on 16 vCPUs (AMD EPYC, Intel Xeon).", "r²SCAN bands and permittivity of a strained layer in the DFT code, 2 runs (20 atoms): 53 to 72 s each on 16 vCPUs (AMD EPYC).", "r²SCAN, HSE06, dielectric-dependent hybrid and spin–orbit levels of a strained layer in the DFT code, 2 runs (20 atoms): 107 to 199 s each on 16 vCPUs (AMD EPYC, Intel Xeon).", "r²SCAN relaxation of the superlattice (120 atoms): 206 s on 16 vCPUs (AMD EPYC)."]}